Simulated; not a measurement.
{"formula": "Ag2PdO2", "space_group": "Immm", "property": "the gap, split-off energies, and Rashba and valley splittings of an insulator", "method": {"name": "a study of the band edges with spin–orbit coupling, starting from the crystal as relaxed in r²SCAN", "program": "dft", "settings": {"functional": "r2SCAN"}, "run_in": "r²SCAN with spin–orbit coupling", "as_run": ["The DFT code calculated the crystal again in r²SCAN with spin–orbit coupling, self-consistently and with no atom moved."], "in_general": "The DFT code finds the band edges self-consistently with spin–orbit coupling, on the ground state's structure. A Rashba or other linear coefficient is half the slope at which the spins' branches part, from where time reversal joins them. In r²SCAN, split-off energies lie typically 5% under the measurements in Carrier and Wei (arXiv:cond-mat/0403409). One giant Rashba splitting matches Sakano's photoemission (arXiv:1205.3005). The gaps are too narrow. The DFT code gives the levels and spins. Our own scripts take their differences and slopes, and take the crystal field out of a split-off energy by Hopfield's model."}, "notes": ["The DFT code calculated the crystal again in r²SCAN with spin–orbit coupling, self-consistently and with no atom moved.", "The crystal has an inversion, which with time reversal keeps every level twofold, so no band's spins are split."], "values": {"band_gap_with_spin–orbit_coupling_in_r²SCAN_in_eV": 0.25, "split-off_energy_of_the_valence_edge_in_r²SCAN_in_eV": null, "spin_splitting_at_the_valence_edge_in_r²SCAN_in_meV": 0, "linear_coefficient_of_the_valence_edge's_spin_splitting_in_r²SCAN_in_eV_Å": 0, "share_of_Rashba's_pattern_in_the_valence_edge's_spins_in_r²SCAN_in_%": 0, "share_of_the_valence_edge's_spins_on_one_axis_in_r²SCAN_in_%": null, "overall_share_of_the_valence_edge's_spins_on_one_axis_in_r²SCAN_in_%": null, "split-off_energy_of_the_conduction_edge_in_r²SCAN_in_eV": null, "spin_splitting_at_the_conduction_edge_in_r²SCAN_in_meV": 0, "linear_coefficient_of_the_conduction_edge's_spin_splitting_in_r²SCAN_in_eV_Å": 0, "share_of_Rashba's_pattern_in_the_conduction_edge's_spins_in_r²SCAN_in_%": 0, "share_of_the_conduction_edge's_spins_on_one_axis_in_r²SCAN_in_%": null, "overall_share_of_the_conduction_edge's_spins_on_one_axis_in_r²SCAN_in_%": null, "valley_splitting_of_the_valence_edge_in_r²SCAN_in_meV": 0}, "structure": {"cell": {"a": 3.01, "b": 4.554, "c": 9.938}, "sites": [["Ag", "4i", 0, 0, 0.3576], ["Pd", "2a", 0, 0, 0], ["O", "4j", 0.5, 0, 0.1392]], "relaxed_in": "r²SCAN", "starting_structure": "a measured one from the Crystallography Open Database"}, "notes_on_the_results": {"notes": ["Band gap with the coupling: 0.25 eV, indirect, from the zone-boundary point k = (0.5, 0.5, 0.5) to Γ, against 0.26 eV without it. Here k is in the reciprocal axes of the conventional cell.", "Without the coupling, neither edge is a threefold level that lies clear of the other bands, so no split-off energy is given."]}, "run_times": {"this_calculation": ["r²SCAN+SOC single point with band energies (5 atoms, 240 k-points, with a search for the band edges over many further k-points): 24 s on 16 vCPUs (AMD EPYC)."]}}